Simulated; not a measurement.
{"formula": "CaAl4O7", "space_group": "Pmn2_1", "property": "piezoelectric response", "method": {"name": "r²SCAN, from the Berry phases and stresses of strained cells, the Born charges and the vibrations at Γ, at 0 K", "program": "dft", "known_error": "In our tests of r²SCAN on three crystals like wurtzite, d₃₃ was 2 to 20% from the measured one, and a soft crystal's coefficients, or those whose electrons' and atoms' parts largely cancel, can be much further off."}, "notes": ["The coefficients are the independent ones of one domain, in Voigt's notation, with x along a and y in the plane of a and b. e is for a held strain, and d for a free crystal. Both change sign in the inverted crystal.", "The remaining notes are on the crystal's structure and ground state.", "The gap in r²SCAN is typically 20 to 30% too narrow, by our tests."], "structure": {"cell": {"a": 12.684, "b": 5.12, "c": 4.906}, "sites": [["Ca", "2a", 0, 0.1583, 0], ["Al", "4b", 0.1191, 0.6723, 0.3609], ["Al", "4b", 0.2487, 0.1747, 0.3476], ["O", "2a", 0, 0.7952, 0.2428], ["O", "4b", 0.1323, 0.3427, 0.2716], ["O", "4b", 0.1339, 0.7286, 0.706], ["O", "4b", 0.2233, 0.8588, 0.2026]], "relaxed_in": "r²SCAN", "starting_structure": "a calculated one from the Alexandria database"}, "values": {"largest_longitudinal_e_C_per_m2": null, "largest_longitudinal_d_pC_per_N": null, "largest_shear_d_pC_per_N": null, "size_of_hydrostatic_d_pC_per_N": null, "largest_longitudinal_g_mV_m_per_N": null, "largest_thickness_coupling_k2_percent": null, "largest_shear_thickness_coupling_k2_percent": null, "largest_clamped_film_e31f_C_per_m2": null, "largest_harvesting_figure_GPa": null, "e_C_per_m2": null, "d_pC_per_N": null}, "ground_state": {"method": "r²SCAN", "program": "dft", "energy_above_hull_meV_per_atom": 113, "magnetic_order": "none"}, "notes_on_the_results": {"notes": ["No reliable coefficients were found. With the atoms free, the lowest eigenvalue of the elastic constants, which counts a shear's constant twice, is −7.3 GPa, and still −1.1 GPa with the vibrations and strains stiffened by their likely error, so in this method the structure is mechanically unstable. The lowest eigenvalue belongs to the strain ε₄, with x along a and y in the plane of a and b. What the strained cells gave in r²SCAN follows. Those numbers are for a cell that is held in this shape, and don't count as results. Elastic constants, with the atoms free and no field: C₁₁ = 120, C₁₂ = 23.5, C₁₃ = 5.1, C₂₂ = 103, C₂₃ = 1.4, C₃₃ = 98.5, C₄₄ = −3.7, C₅₅ = 9.0 and C₆₆ = 16.2 GPa. Piezoelectric stress coefficients, with x along a and y in the plane of a and b: e₁₅ = 1.11, e₂₄ = 1.15, e₃₁ = 0.53, e₃₂ = 0.56 and e₃₃ = 1.65 C/m².", "The remaining notes are on the crystal's structure and ground state.", "Another structure of this formula, a measured one (COD 3500014) in space group C2/c, lies 110 meV per atom below the crystal."]}, "run_times": {"this_property": ["r²SCAN DFPT Γ-point phonons, permittivity and Born charges with their ground state (24 atoms, 32 k-points, further k-points of its own for the field's response): 72 s on 16 vCPUs (Intel Xeon).", "r²SCAN single point with Berry-phase polarisation, 7 runs (24 atoms, 50 k-points): 18 to 36 s each on 4 vCPUs (Intel Xeon), summing to 2.7 min.", "Together these used 30 vCPU-minutes."]}}